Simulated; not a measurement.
{"material": "amorphous La₆₈Hf₂₄Si₈ oxide", "family": "amorphous high-κ oxides", "design": {"base": "La", "second": "Hf", "second_percent": 24, "third": "Si", "third_percent": 8, "fourth": null, "fourth_percent": 0, "nitrogen": 0}, "nominal_atomic_percent": {"Hf": 9.02, "La": 25.56, "O": 62.41, "Si": 3.01}, "method": "One cell of this glass, which learned potentials quenched from the melt and DFT then relaxed. One cell's values scatter about the glass's. Springs kept the hot anions from pairing. So fast a quench leaves more disorder than a real glass has, and the composition may really crystallise or unmix. VASP then calculated the cells in r²SCAN+rVV10 at one k-point, without spin. A cell counts as relaxed if no force is over 0.15 eV/Å. A learned potential proposes how the ions follow a strain or a field, and directions in which it slides are pinned. That can leave one cell's modulus a fifth too high. The moduli are Voigt's averages, an upper bound. Neighbours are counted within 1.32 times the cation's usual distance to its three nearest anions, and their means are over the cations. The mean bond length averages each kind of bond's median. The formation energy is from the elements' crystals and molecules, whose runs had their own cutoff and k-meshes, with no correction. The electrons' responses are plain r²SCAN's. The spectrum is of independent electrons on a finer mesh, with the empty bands raised by HSE06's shift. Tauc's line is fitted where α is 30,000 to 200,000 per cm, and no gap is given where it ends well below the cells' lowest transitions. The index is at 633 nm, from ε∞ in a finite field, with that spectrum's dispersion.", "check_against_measurements": {"summary": "Against measurements on dense films and bulk glasses of oxides and oxynitrides, this method's mean error, and its root-mean-square error in a change, were: density 1% low and 5% (45 cases); Young's modulus 18% low and 21% (29 cases); index 1% high and 3% (34 cases); dielectric constant κ 3% low and 37% (76 cases); Tauc gap 13% low and 23% (31 cases, and 1 with no value). Over amorphous materials of all sorts, they were 1% high and 2% for 50 bond lengths, and 1% high and 13% for 53 coordination numbers. No formation energy or thermal conductivity was compared.", "properties": {"density": {"bar": "met", "least_change_taken_as_resolved": "12%"}, "Young's modulus": {"bar": "missed, with an error in a change of 21% (23% among films), against a bar of 11% and 64% for predicting no change", "least_change_taken_as_resolved": "26%"}, "refractive index": {"bar": "missed, with an error in a change of 4.1% among films, against a bar of 3.5% and 19% for predicting no change", "least_change_taken_as_resolved": "7%"}, "dielectric constant κ": {"bar": "missed, with an error in a change of 37% (45% among films), against a bar of 15% and 90% for predicting no change", "least_change_taken_as_resolved": "57%"}, "Tauc gap": {"bar": "missed, with an error in a change of 23%, against a bar of 9% and 39% for predicting no change", "least_change_taken_as_resolved": "26%"}, "mean bond length": {"bar": "missed, with an error in a change of 2.7% among films, against a bar of 2% and 22% for predicting no change", "least_change_taken_as_resolved": "4%"}, "mean coordination number": {"bar": "missed, with an error in a change of 13% (15% among films), against a bar of 10% and 69% for predicting no change", "least_change_taken_as_resolved": "17%"}}}, "known_limit": "In the comparison with measurements, five of nine films with much La or Zr had a calculated κ of 1.6 to 1.8 times the measured one, though two of LaLuO₃ had a third too little. So a rise in κ that comes from adding either may not be real.", "atoms_in_the_cell": {"Hf": 9, "La": 24, "O": 60, "Si": 3}, "density_g_per_cm3": 6.898, "youngs_modulus_gpa": 105.164, "mean_coordination": 6.5, "mean_bond_length_angstrom": 2.351, "formation_energy_ev_per_atom": -3.713, "bulk_modulus_gpa": 98.758, "shear_modulus_gpa": 39.759, "failures": [], "structure_from_the_learned_potential": {"cubic_cell_side_angstrom": 11.322, "positions_angstrom": {"Hf": [[4.58, 4.063, 8.119], [5.62, 1.173, 7.013], [10.838, 1.048, 5.142], [1.735, 6.142, 6.086], [10.09, 6.527, 7.438], [4.295, 2.296, 1.502], [7.4, 2.513, 3.756], [4.507, 7.745, 4.072], [4.878, 5.279, 2.088]], "La": [[6.857, 10.823, 10.387], [3.117, 0.413, 9.735], [10.361, 1.156, 9.906], [10.219, 4.92, 11.09], [9.143, 11.113, 2.083], [1.024, 2.504, 2.471], [6.57, 6.289, 9.801], [8.201, 3.177, 7.59], [4.731, 8.558, 7.872], [3.602, 3.154, 4.764], [9.794, 4.767, 3.853], [1.938, 6.714, 9.59], [10.291, 8.343, 4.404], [1.97, 10.387, 2.989], [1.403, 6.268, 2.401], [6.839, 5.942, 5.902], [7.636, 7.569, 1.991], [7.237, 2.884, 0.06], [1.107, 2.942, 7.546], [9.53, 8.51, 10.252], [6.223, 10.539, 4.239], [0.698, 9.668, 7.412], [4.24, 8.495, 0.493], [8.239, 10.153, 7.265]], "O": [[8.512, 6.526, 11.187], [3.107, 1.316, 2.809], [7.939, 3.971, 5.152], [9.453, 1.895, 3.988], [5.818, 8.064, 5.534], [2.593, 2.492, 0.249], [5.331, 1.176, 0.252], [5.323, 8.999, 2.625], [6.235, 3.92, 9.278], [0.261, 7.605, 6.258], [10.982, 9.912, 0.52], [7.114, 1.119, 8.376], [3.649, 6.892, 2.223], [1.033, 0.694, 8.647], [1.019, 8.426, 3.342], [1.048, 9.236, 9.697], [2.518, 7.489, 7.502], [5.118, 3.941, 0.624], [3.244, 6.426, 4.808], [9.761, 8.464, 7.88], [1.61, 5.099, 0.112], [9.149, 10.688, 9.255], [4.653, 10.06, 9.936], [1.675, 7.968, 0.472], [5.521, 3.307, 6.491], [10.816, 6.563, 9.513], [3.126, 10.385, 7.395], [8.063, 3.672, 2.172], [9.749, 6.807, 2.692], [5.433, 3.118, 3.163], [7.103, 0.767, 2.736], [0.076, 0.358, 3.125], [4.009, 0.87, 5.59], [8.251, 9.465, 3.599], [10.289, 2.011, 6.933], [7.953, 9.444, 0.605], [5.833, 6.585, 0.803], [7.062, 8.643, 8.985], [11.093, 4.246, 1.911], [9.101, 3.208, 9.85], [2.882, 4.178, 9.398], [3.664, 9.7, 4.786], [2.279, 10.472, 0.481], [9.145, 6.588, 5.562], [5.9, 10.502, 6.794], [8.614, 0.98, 0.188], [1.047, 2.446, 4.927], [10.211, 10.565, 5.858], [0.298, 5.14, 7.334], [2.861, 4.357, 6.676], [4.14, 1.936, 8.272], [5.909, 6.194, 3.585], [1.546, 11.052, 5.451], [8.365, 5.55, 7.93], [0.65, 5.5, 4.468], [0.572, 3.166, 10.071], [5.292, 5.947, 7.703], [3.088, 4.146, 2.58], [4.21, 7.266, 9.927], [6.944, 1.276, 5.441]], "Si": [[1.982, 3.724, 10.674], [3.119, 10.854, 5.846], [1.112, 9.43, 11.314]]}}, "structure_relaxed_by_dft": {"cubic_cell_side_angstrom": 11.294, "positions_angstrom": {"Hf": [[4.551, 4.064, 8.099], [5.609, 1.184, 7.003], [10.82, 1.028, 5.132], [1.745, 6.118, 6.076], [10.071, 6.492, 7.406], [4.292, 2.299, 1.5], [7.402, 2.52, 3.737], [4.501, 7.737, 4.077], [4.896, 5.267, 2.103]], "La": [[6.828, 10.809, 10.344], [3.093, 0.411, 9.726], [10.237, 1.205, 9.686], [10.194, 4.907, 11.086], [9.136, 11.084, 2.033], [1.028, 2.475, 2.486], [6.542, 6.27, 9.777], [8.152, 3.198, 7.539], [4.702, 8.529, 7.839], [3.606, 3.155, 4.752], [9.783, 4.757, 3.847], [1.934, 6.676, 9.572], [10.31, 8.326, 4.371], [2.033, 10.357, 2.996], [1.417, 6.238, 2.387], [6.814, 5.945, 5.883], [7.654, 7.532, 1.983], [7.207, 2.891, 0.042], [1.132, 2.908, 7.51], [9.508, 8.482, 10.214], [6.206, 10.537, 4.215], [0.686, 9.634, 7.416], [4.232, 8.476, 0.496], [8.19, 10.057, 7.199]], "O": [[8.488, 6.514, 11.166], [3.137, 1.3, 2.828], [7.931, 3.971, 5.14], [9.462, 1.923, 3.956], [5.86, 8.086, 5.505], [2.581, 2.473, 0.264], [5.316, 1.187, 0.229], [5.193, 9.069, 2.643], [6.197, 3.926, 9.256], [0.257, 7.571, 6.241], [10.931, 9.798, 0.593], [7.104, 1.152, 8.372], [3.664, 6.877, 2.253], [1.016, 0.678, 8.631], [1.109, 8.396, 3.377], [0.984, 9.191, 9.699], [2.486, 7.483, 7.487], [5.098, 3.943, 0.617], [3.298, 6.373, 4.842], [9.728, 8.417, 7.837], [1.585, 5.08, 0.126], [9.11, 10.614, 9.181], [4.641, 10.039, 9.917], [1.701, 7.915, 0.475], [5.526, 3.313, 6.488], [10.792, 6.53, 9.471], [3.106, 10.385, 7.428], [8.017, 3.721, 2.156], [9.801, 6.785, 2.635], [5.434, 3.148, 3.159], [7.088, 0.794, 2.705], [0.089, 0.318, 3.142], [4.001, 0.871, 5.583], [8.245, 9.448, 3.575], [10.244, 1.989, 6.945], [7.901, 9.417, 0.588], [5.827, 6.581, 0.811], [7.018, 8.571, 8.927], [11.063, 4.183, 1.913], [9.04, 3.287, 9.812], [2.86, 4.159, 9.382], [3.649, 9.648, 4.848], [2.26, 10.438, 0.487], [9.12, 6.584, 5.517], [5.871, 10.492, 6.789], [8.617, 0.992, 0.132], [1.055, 2.431, 4.953], [10.173, 10.519, 5.842], [0.308, 5.1, 7.306], [2.867, 4.343, 6.667], [4.103, 1.939, 8.24], [5.944, 6.213, 3.575], [1.528, 11.035, 5.468], [8.323, 5.562, 7.891], [0.67, 5.48, 4.457], [0.542, 3.133, 10.061], [5.247, 5.948, 7.676], [3.094, 4.134, 2.575], [4.183, 7.245, 9.902], [6.924, 1.298, 5.42]], "Si": [[1.953, 3.699, 10.659], [3.103, 10.835, 5.87], [1.095, 9.374, 0.025]]}}, "run_times": ["melt and quench on the learned potential PET-MAD-S 1.6 (with VASP's single points, to correct its pressure), 6 runs (96 to 101 atoms): 10,901 to 15,154 s each on 4 vCPUs (AMD EPYC).", "r²SCAN+rVV10 relaxation in VASP, 6 runs (96 to 101 atoms): 840 to 1,819 s each on 16 vCPUs (AMD EPYC).", "r²SCAN response to a field in VASP, 4 runs (101 atoms): 2,011 to 5,510 s each on 16 vCPUs (AMD EPYC, Intel Xeon).", "r²SCAN+rVV10 force constants in VASP, 4 runs (101 atoms): 1,359 to 2,274 s each on 16 vCPUs (AMD EPYC, Intel Xeon).", "r²SCAN+rVV10 elastic constants in VASP, 6 runs (96 to 101 atoms): 1,821 to 5,592 s each on 16 vCPUs (AMD EPYC, Intel Xeon).", "HSE06 levels in VASP, 4 runs (101 atoms): 359 to 622 s each on 16 vCPUs (AMD EPYC, Intel Xeon).", "r²SCAN optical spectrum in VASP, 4 runs (101 atoms): 1,733 to 1,915 s each on 16 vCPUs (AMD EPYC)."]}